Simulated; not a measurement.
{"formula": "MgZnSi2As4", "space_group": "I-4", "property": "electric field gradients and quadrupole couplings", "method": {"name": "r²SCAN", "program": "dft", "known_error": "In our tests on 74 crystals, 83 quadrupole couplings of various elements lay typically 10% from the measured ones, and within 25% four times in five, though small ones can be far off."}, "notes": ["The gradients are for atoms at rest. Vzz is the tensor's principal value of largest size. A coupling is the size of eQVzz/h, for the isotope's tabulated quadrupole moment Q (Stone, IAEA, INDC(NDS)-0833, 2021). A site's number counts its element's sites in the structure's order.", "The remaining notes are on the crystal's structure and ground state.", "The gap in r²SCAN is typically 20 to 30% too narrow, by our tests."], "values": {"sites": {"Mg": {"Vzz_1e21_V_per_m2": 0.66, "asymmetry": 0.0, "isotope": "25Mg", "quadrupole_coupling_size_MHz": 3.15, "highest_NQR_line_MHz": 0.946}, "Zn": {"Vzz_1e21_V_per_m2": 2.21, "asymmetry": 0.0, "isotope": "67Zn", "quadrupole_coupling_size_MHz": 6.51, "highest_NQR_line_MHz": 1.95}, "Si1": {"Vzz_1e21_V_per_m2": -0.168, "asymmetry": 0.0}, "Si2": {"Vzz_1e21_V_per_m2": 0.35, "asymmetry": 0.0}, "As": {"Vzz_1e21_V_per_m2": -17.8, "asymmetry": 0.67, "Vzz_axis": "at 79° to its shortest bond (to Si)", "isotope": "75As", "quadrupole_coupling_size_MHz": 134, "highest_NQR_line_MHz": 71.7}}}, "structure": {"cell": {"a": 5.741, "c": 10.894}, "sites": [["Mg", "2a", 0, 0, 0], ["Zn", "2c", 0, 0.5, 0.25], ["Si", "2b", 0, 0, 0.5], ["Si", "2d", 0, 0.5, 0.75], ["As", "8g", 0.2253, 0.2425, 0.6283]], "relaxed_in": "r²SCAN", "starting_structure": "a calculated one from the Open Quantum Materials Database"}, "ground_state": {"method": "r²SCAN", "program": "dft", "energy_above_hull_meV_per_atom": 14, "magnetic_order": "none"}, "notes_on_the_results": {"notes": ["By Löwdin's projections, As's p orbital along the axis of Vzz holds 1.63 electrons, and the two across it 1.22 each on average. These counts move charge from anions to cations, so they compare only between sites with like neighbours, and to about 0.03 electron. They can explain a change of tens of percent in a gradient, but no smaller one."]}, "run_times": {"this_property": ["r²SCAN single point with electric field gradients (8 atoms, 200 k-points): 13 s on 4 vCPUs (AMD EPYC).", "r²SCAN single point (8 atoms, 200 k-points): 12 s on 4 vCPUs (AMD EPYC).", "Together these used 1.7 vCPU-minutes."]}}